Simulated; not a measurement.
{"subject": "A step of wet etching: the Ge–Si bond of Ge(OH)₂–Si on an edge of a ten-atom cage cut from silicon and capped with H, as on a (100) face, with Si elsewhere, attacked in water by OH⁻, with 3 further water molecules", "context": "The cluster is a free molecule that stands for one site of SiGe, with no lattice to hold it. The etchant is met in TMAH, KOH and ammonia baths. Clusters and etchants are crossed systematically, so this needn't be a workable etch, and one step's rate isn't a film's etch rate.", "cluster_smiles": "[OH][Ge:1]1([OH])[SiH]2[SiH2][SiH]3[SiH2][SiH]([SiH2]2)[SiH2][SiH:2]1[SiH2]3", "etchant_smiles": "[OH-:3]", "numbered_atoms": "1 is the centre, 2 leaves it, and 3 or an atom like it attacks. Protons on N, O, S and halogens are free to move, so the names are of the starting forms.", "total_charge": -1, "method": {"search": "A learned potential (OrbMol-v2), with a correction for the solvent that we fitted to DFT, searched at random for the complexes, intermediates and saddles, with protons passing directly or by way of the other molecules. It kept only paths on which the named etchant breaks the named bond, though a water may bind the centre too, and which leave the cluster's other bonds whole. So an attack by another of the molecules, on another bond or on a capping group may be faster. Most of that search ran on a quicker network that we taught to copy the potential, which then refined the lowest. All structures are closed shells, so no path by way of radicals, or of the solid's own electrons and holes, was searched.", "structures_and_vibrations": "B3LYP-D4 in PySCF, in a C-PCM continuum of water with SMD's radii (but at least 2 Å for metals), then converged the lowest candidates, followed each saddle downhill to both its ends by relaxations in short steps, and gave the vibrations, by differences of its forces. Its basis is def2-SVP on H to F, and def2-TZVP on heavier atoms without the main groups' f functions, with diffuse functions on N, chalcogens and halogens. Every structure, vibration and energy here is from DFT or beyond. ", "energies": "Final energies are single points by PySCF, in the def2-TZVPD basis with density fitting, in SMD's continuum of water at 25 °C, with SMD18's radii for Br and I and at least 2 Å for each metal. Elements past Kr have def2's scalar-relativistic core potentials, and there is no other relativity, no spin–orbit coupling and no counterpoise correction. The second continuum is C-PCM, with 1.2 times the van der Waals radii (1.32 Å for H, and at least 2.4 Å for metals) and no surface tensions. The values in a vacuum are on the same structures. There most ions with two or more negative charges don't bind their last electrons, which only the basis holds in.", "charges_and_bond_orders": "Charges, Wiberg's bond orders (both in intrinsic atomic orbitals) and frontier levels are ωB97M-V's in SMD. Atoms are numbered by their lines in that point's own structure, and angles are in degrees.", "free_energies": "A free energy adds to each method's energy the zero-point and thermal terms of a rigid rotor and harmonic oscillator, with Grimme's free-rotor entropy for soft modes, at 1 mol/L. Each state is the lowest arrangement that was found for it, with no symmetry number or entropy of conformers, so values are for one bond. Changes of conformer and of hydrogen bonds, the moves of protons away from an intermediate's centre or within the reactants' and products' complexes, and a metal's uptake of water are all taken to be fast.", "barriers_and_rates": "The barrier is the largest rise in free energy along the path, from the separate reactants, their complex, or any intermediate that is reached before that rise's top. B3LYP-D4, with estimated thermal terms, judges which minima off the path are so reached. But where such a minimum seemed deep enough to raise the barrier, and its way in lay within about 30 kJ/mol of that top, ωB97M-V at 25 °C settles it for all methods. Every method's barrier is along the path that is lowest by ωB97M-V, which needn't be its own lowest. Rates are Eyring's, with no tunnelling or recrossing. The continuum is that of pure water at 25 °C at every temperature, which is a rough stand-in for a hot or concentrated bath, and its own entropy is counted in the energy. Bringing molecules together costs a gas's entropy here, so a barrier from the separate reactants probably grows too fast with temperature, by roughly 15 kJ/mol in 100 K, and these rates give no reliable activation energy."}, "known_errors": "These calculations missed their check against measurements, in every method. On 31 measured rates of molecules in water, ωB97M-V's barriers are 13 kJ/mol (17%) off on average, which is over a hundredfold in rate. It orders 49 of 53 clearly different pairs of molecules' rates rightly, but its differences are about as far off as the measured ones are large. Against 19 etch rates of Si, Ge and their compounds, each taken as one site's barrier, it's 27 kJ/mol (30%) off, and orders only 16 of 21 clear pairs rightly, so it doesn't predict selectivities. Its 22 activation energies are 30 kJ/mol (51%) too low on average. No molecule tested an oxidation, fluoride's attack on Si, or any bond of Si or Ge but Si–O, and nothing tested HfO₂, ZrO₂, a low-k film or any III–V compound but AlN. For bonds of Ge, ωB97M-V rightly makes SiGe slower than Si in TMAH, but with a barrier 40 kJ/mol (46%) too high. That of Ge in H₂O₂ is 57 (83%) too high, which wrongly makes it slower than Si there, though it really etches far faster. Water's own path also runs in such a bath, so a barrier above water's doesn't mean that this etchant slows the step. In our own tests, three new searches in place of the one, with an earlier and less thorough way of following them up, moved 102 barriers by 4 kJ/mol (6%) on average, 13 of them by over 10, and by at most 26. Converging and vibrating the structures again in a triple-zeta basis on every atom moved 21 smaller cases' barriers by 1.2 kJ/mol (1.4%) on average, and by at most 4. The forces leave out the grid's response. Adding it, on a finer grid, moved 34 structures' free energies by 0.3 kJ/mol on average (0.4% of a typical barrier), and by at most 3.", "separate_reactants": {"about": "The zero of every level is the cluster alone at 1 mol/L, and the etchant together with its waters at 1 mol/L, each in the continuum.", "cluster": {"centre": "Ge2", "centre's_charge": 0.92, "centre's_neighbours": [{"atoms": "Ge2–Si11", "group": "SiH(Si)(Si), which leaves", "length_ang": 2.41, "bond_order": 0.92, "charge": 0.02}, {"atoms": "Ge2–O1", "group": "OH", "length_ang": 1.831, "bond_order": 0.72, "charge": -0.89, "hydrogen_bonds_accepted": 0, "angle_from_the_leaving_atom": 111}, {"atoms": "Ge2–O3", "group": "OH", "length_ang": 1.819, "bond_order": 0.77, "charge": -0.87, "hydrogen_bonds_accepted": 0, "angle_from_the_leaving_atom": 113}, {"atoms": "Ge2–Si4", "group": "SiH(Si)(Si)", "length_ang": 2.403, "bond_order": 0.93, "charge": 0.03, "angle_from_the_leaving_atom": 114}], "highest_filled_eV": -8.94, "lowest_empty_eV": 0.326}, "etchant_with_its_waters": {"molecules": "OH⁻ + 3 H₂O", "highest_filled_eV": -9.85}}, "mechanism": "associative: the centre takes a new group, and the bond breaks afterwards", "lowest_path_found": [{"point": "the reactants' complex", "molecules": "GeSi₉H₁₅O₂⁻ + 4 H₂O", "free_energy_at_25_C_kJ_per_mol": {"ωB97M-V": 0.1, "PBE0-D3(BJ)": -2.6, "r²SCAN-D4": -6.6, "LC-ωPBE-D3(BJ)": 2.1, "ωB97M-V in C-PCM": -1.3}, "energy_without_thermal_terms_by_ωB97M-V_kJ_per_mol": -69.2, "centre": "Ge2", "centre's_charge": 0.89, "centre's_neighbours": [{"atoms": "Ge2–Si11", "group": "SiH(Si)(Si), which leaves", "length_ang": 2.417, "bond_order": 0.9, "charge": -0.0}, {"atoms": "Ge2–O1", "group": "O", "length_ang": 1.766, "bond_order": 0.91, "charge": -0.95, "hydrogen_bonds_accepted": 3, "angle_from_the_leaving_atom": 113}, {"atoms": "Ge2–O3", "group": "OH", "length_ang": 1.841, "bond_order": 0.72, "charge": -0.92, "hydrogen_bonds_accepted": 0, "angle_from_the_leaving_atom": 107}, {"atoms": "Ge2–Si4", "group": "SiH(Si)(Si)", "length_ang": 2.409, "bond_order": 0.92, "charge": 0.02, "angle_from_the_leaving_atom": 111}], "imaginary_modes_counted_as_real_per_cm": ["57i"]}, {"point": "saddle 1", "what": "Between the two ends of its descents, Ge2–O13 forms.", "unstable_mode_per_cm": "87i", "that_mode_mostly_changes": ["Ge2–O13"], "free_energy_at_25_C_kJ_per_mol": {"ωB97M-V": 32.2, "PBE0-D3(BJ)": 40.0, "r²SCAN-D4": 32.1, "LC-ωPBE-D3(BJ)": 38.3, "ωB97M-V in C-PCM": 30.3}, "energy_without_thermal_terms_by_ωB97M-V_kJ_per_mol": -40.2, "centre": "Ge2", "centre's_charge": 0.9, "centre's_neighbours": [{"atoms": "Ge2–Si11", "group": "SiH(Si)(Si), which leaves", "length_ang": 2.4, "bond_order": 0.93, "charge": 0.04}, {"atoms": "Ge2–O1", "group": "OH", "length_ang": 1.826, "bond_order": 0.72, "charge": -0.84, "hydrogen_bonds_accepted": 1, "angle_from_the_leaving_atom": 119}, {"atoms": "Ge2–O3", "group": "OH", "length_ang": 1.845, "bond_order": 0.71, "charge": -0.89, "hydrogen_bonds_accepted": 0, "angle_from_the_leaving_atom": 100}, {"atoms": "Ge2–Si4", "group": "SiH(Si)(Si)", "length_ang": 2.405, "bond_order": 0.92, "charge": 0.03, "angle_from_the_leaving_atom": 114}, {"atoms": "Ge2–O13", "group": "OH", "length_ang": 2.934, "bond_order": 0.08, "charge": -0.95, "hydrogen_bonds_accepted": 3, "angle_from_the_leaving_atom": 86}]}, {"point": "intermediate 1", "what": "an adduct", "molecules": "GeSi₉H₁₇O₃⁻ + 3 H₂O", "free_energy_at_25_C_kJ_per_mol": {"ωB97M-V": 19.8, "PBE0-D3(BJ)": 34.2, "r²SCAN-D4": 22.9, "LC-ωPBE-D3(BJ)": 32.3, "ωB97M-V in C-PCM": 12.7}, "energy_without_thermal_terms_by_ωB97M-V_kJ_per_mol": -66.5, "centre": "Ge2", "centre's_charge": 0.91, "centre's_neighbours": [{"atoms": "Ge2–Si11", "group": "SiH(Si)(Si), which leaves", "length_ang": 2.411, "bond_order": 0.91, "charge": 0.03}, {"atoms": "Ge2–O1", "group": "OH", "length_ang": 1.871, "bond_order": 0.66, "charge": -0.84, "hydrogen_bonds_accepted": 1, "angle_from_the_leaving_atom": 129}, {"atoms": "Ge2–O3", "group": "OH", "length_ang": 2.015, "bond_order": 0.48, "charge": -0.9, "hydrogen_bonds_accepted": 1, "angle_from_the_leaving_atom": 88}, {"atoms": "Ge2–Si4", "group": "SiH(Si)(Si)", "length_ang": 2.404, "bond_order": 0.91, "charge": 0.04, "angle_from_the_leaving_atom": 114}, {"atoms": "Ge2–O16", "group": "OH", "length_ang": 1.992, "bond_order": 0.49, "charge": -0.89, "hydrogen_bonds_accepted": 1, "angle_from_the_leaving_atom": 89}]}, {"point": "held point 1", "what": "No lower saddle was found for this part, in which Ge2–Si11 breaks. In its place this is the structure relaxed with Ge2–Si11 held apart, from which DFT falls to the bonded side when it's let go.", "force_left_on_that_bond_eV_per_ang": 0.06, "free_energy_at_25_C_kJ_per_mol": {"ωB97M-V": 46.9, "PBE0-D3(BJ)": 55.8, "r²SCAN-D4": 51.0, "LC-ωPBE-D3(BJ)": 73.2, "ωB97M-V in C-PCM": 37.6}, "energy_without_thermal_terms_by_ωB97M-V_kJ_per_mol": -27.0, "centre": "Ge2", "centre's_charge": 1.33, "centre's_neighbours": [{"atoms": "Ge2–Si11", "group": "SiH(Si)(Si), which leaves", "length_ang": 3.908, "bond_order": 0.04, "charge": -0.41}, {"atoms": "Ge2–O1", "group": "OH", "length_ang": 1.804, "bond_order": 0.75, "charge": -0.85, "hydrogen_bonds_accepted": 1, "angle_from_the_leaving_atom": 58}, {"atoms": "Ge2–O3", "group": "OH", "length_ang": 1.823, "bond_order": 0.71, "charge": -0.84, "hydrogen_bonds_accepted": 1, "angle_from_the_leaving_atom": 85}, {"atoms": "Ge2–Si4", "group": "SiH(Si)(Si)", "length_ang": 2.402, "bond_order": 0.9, "charge": 0.02, "angle_from_the_leaving_atom": 83}, {"atoms": "Ge2–O13", "group": "OH", "length_ang": 1.806, "bond_order": 0.75, "charge": -0.84, "hydrogen_bonds_accepted": 1, "angle_from_the_leaving_atom": 156}]}, {"point": "intermediate 2", "what": "an intermediate with the bond broken and a new group on the centre", "molecules": "GeSi₉H₁₇O₃⁻ + 3 H₂O", "free_energy_at_25_C_kJ_per_mol": {"ωB97M-V": 37.3, "PBE0-D3(BJ)": 41.3, "r²SCAN-D4": 36.4, "LC-ωPBE-D3(BJ)": 59.7, "ωB97M-V in C-PCM": 33.9}, "energy_without_thermal_terms_by_ωB97M-V_kJ_per_mol": -38.6, "centre": "Ge2", "centre's_charge": 1.36, "centre's_neighbours": [{"atoms": "Ge2–Si11", "group": "SiH(Si)(Si), which leaves", "length_ang": 4.311, "bond_order": 0, "charge": -0.42}, {"atoms": "Ge2–O1", "group": "OH", "length_ang": 1.799, "bond_order": 0.77, "charge": -0.9, "hydrogen_bonds_accepted": 0, "angle_from_the_leaving_atom": 98}, {"atoms": "Ge2–O3", "group": "OH", "length_ang": 1.791, "bond_order": 0.79, "charge": -0.9, "hydrogen_bonds_accepted": 0, "angle_from_the_leaving_atom": 149}, {"atoms": "Ge2–Si4", "group": "SiH(Si)(Si)", "length_ang": 2.399, "bond_order": 0.89, "charge": -0.01, "angle_from_the_leaving_atom": 80}, {"atoms": "Ge2–O16", "group": "OH", "length_ang": 1.817, "bond_order": 0.7, "charge": -0.85, "hydrogen_bonds_accepted": 1, "angle_from_the_leaving_atom": 46}]}, {"point": "saddle 2", "what": "Between the two ends of its descents, H38 moves from O16 to Si11.", "unstable_mode_per_cm": "1616i", "that_mode_mostly_changes": ["O16–H38", "Si11–H38"], "free_energy_at_25_C_kJ_per_mol": {"ωB97M-V": 66.3, "PBE0-D3(BJ)": 67.1, "r²SCAN-D4": 49.9, "LC-ωPBE-D3(BJ)": 83.1, "ωB97M-V in C-PCM": 59.2}, "energy_without_thermal_terms_by_ωB97M-V_kJ_per_mol": 7.7, "centre": "Ge2", "centre's_charge": 1.32, "centre's_neighbours": [{"atoms": "Ge2–Si11", "group": "SiH(Si)(Si), which leaves", "length_ang": 4.229, "bond_order": 0, "charge": -0.15}, {"atoms": "Ge2–O1", "group": "OH", "length_ang": 1.813, "bond_order": 0.75, "charge": -0.91, "hydrogen_bonds_accepted": 0, "angle_from_the_leaving_atom": 141}, {"atoms": "Ge2–O3", "group": "OH", "length_ang": 1.826, "bond_order": 0.71, "charge": -0.9, "hydrogen_bonds_accepted": 0, "angle_from_the_leaving_atom": 104}, {"atoms": "Ge2–Si4", "group": "SiH(Si)(Si)", "length_ang": 2.395, "bond_order": 0.9, "charge": 0.0, "angle_from_the_leaving_atom": 83}, {"atoms": "Ge2–O16", "group": "OH", "length_ang": 1.765, "bond_order": 0.85, "charge": -0.91, "hydrogen_bonds_accepted": 2, "angle_from_the_leaving_atom": 40}], "other_changing_bonds": [{"atoms": "Si11–H38", "length_ang": 1.779, "bond_order": 0.61}, {"atoms": "O16–H38", "length_ang": 1.315, "bond_order": 0.32}]}, {"point": "the products' complex", "molecules": "GeSi₉H₁₇O₃⁻ + 3 H₂O", "free_energy_at_25_C_kJ_per_mol": {"ωB97M-V": -1.8, "PBE0-D3(BJ)": 15.3, "r²SCAN-D4": -2.3, "LC-ωPBE-D3(BJ)": 11.8, "ωB97M-V in C-PCM": 4.9}, "energy_without_thermal_terms_by_ωB97M-V_kJ_per_mol": -64.9, "centre": "Ge2", "centre's_charge": 1.33, "centre's_neighbours": [{"atoms": "Ge2–Si11", "group": "SiH₂(Si)(Si), which leaves", "length_ang": 5.336, "bond_order": 0, "charge": 0.21}, {"atoms": "Ge2–O1", "group": "OH", "length_ang": 1.822, "bond_order": 0.71, "charge": -0.92, "hydrogen_bonds_accepted": 0}, {"atoms": "Ge2–O3", "group": "OH", "length_ang": 1.828, "bond_order": 0.7, "charge": -0.9, "hydrogen_bonds_accepted": 0}, {"atoms": "Ge2–Si4", "group": "SiH(Si)(Si)", "length_ang": 2.406, "bond_order": 0.87, "charge": -0.03}, {"atoms": "Ge2–O14", "group": "O", "length_ang": 1.738, "bond_order": 0.96, "charge": -1.02, "hydrogen_bonds_accepted": 2}]}], "barrier": {"at_25_C_kJ_per_mol": {"ωB97M-V": 66.3, "PBE0-D3(BJ)": 69.7, "r²SCAN-D4": 57.6, "LC-ωPBE-D3(BJ)": 83.1, "ωB97M-V in C-PCM": 60.5}, "range_over_the_methods_kJ_per_mol": 25.5, "that_range_as_percent_of_ωB97M-V's_barrier": 38, "by_ωB97M-V_it_runs": "from the separate reactants to saddle 2", "its_parts_by_ωB97M-V_kJ_per_mol": {"energy_in_a_vacuum": -109.1, "the_continuum": 116.8, "zero_point_energy": 0.3, "thermal_enthalpy": -2.7, "minus_T_times_entropy": 61.0}, "the_same_rise_by_the_structures'_B3LYP-D4_kJ_per_mol": 78.2}, "rates": [{"celsius": 25, "barrier_by_ωB97M-V_kJ_per_mol": 66.3, "log10_of_the_rate_per_second_with_1_mol_per_L_of_etchant": {"ωB97M-V": 1.2, "PBE0-D3(BJ)": 0.6, "r²SCAN-D4": 2.7, "LC-ωPBE-D3(BJ)": -1.8, "ωB97M-V in C-PCM": 2.2}, "log10_of_the_dilute_rate_constant_from_the_separate_reactants_by_ωB97M-V_L_per_mol_s": 1.2}, {"celsius": 80, "barrier_by_ωB97M-V_kJ_per_mol": 77.6, "log10_of_the_rate_per_second_with_1_mol_per_L_of_etchant": {"ωB97M-V": 1.4, "PBE0-D3(BJ)": 1.3, "r²SCAN-D4": 3.6, "LC-ωPBE-D3(BJ)": -1.1, "ωB97M-V in C-PCM": 2.4}}], "net_reaction": {"about": "That bond's reaction with the neutral reagent, between separate molecules in the continuum with no explicit water, each at 1 mol/L but for water, which is pure. Against eight measured equilibria, ωB97M-V's net reactions are 28 kJ/mol (109%) too favourable for the four in which HF replaces a borate's OH, and 6 (47%) off on average for the rest.", "smiles": "O + [OH][Ge]1([OH])[SiH]2[SiH2][SiH]3[SiH2][SiH]([SiH2]2)[SiH2][SiH]1[SiH2]3 >> [OH][Ge]([OH])([OH])[SiH]1[SiH2][SiH]2[SiH2][SiH2][SiH2][SiH]([SiH2]2)[SiH2]1", "free_energy_at_25_C_kJ_per_mol": {"ωB97M-V": 0.7, "PBE0-D3(BJ)": 17.7, "r²SCAN-D4": 5.4, "LC-ωPBE-D3(BJ)": 10.4, "ωB97M-V in C-PCM": 2.7}, "energy_without_thermal_terms_by_ωB97M-V_kJ_per_mol": -22.4}, "starts_in_the_search": 8834, "series": ["M(OH)₂–M′ in a ten-atom cage, as on a (100) face, in which what changes is the elements", "Ge(OH)₂–Si on an edge of a ten-atom cage cut from silicon and capped with H, as on a (100) face, with Si elsewhere with each etchant"], "structures_ang": {"the separate cluster": ["O -2.198 -2.727 1.485", "Ge -1.916 -1.319 0.348", "O -3.516 -1.257 -0.515", "Si -0.273 -1.853 -1.322", "Si -0.174 -0.021 -2.785", "Si 0.356 1.934 -1.593", "Si 2.417 1.643 -0.508", "Si 2.276 -0.149 1.003", "Si 1.761 -2.113 -0.180", "Si 0.639 0.331 2.619", "Si -1.435 0.696 1.580", "Si -1.289 2.433 0.008", "H -1.466 -2.836 2.113", "H -4.217 -0.875 0.037", "H -0.671 -3.104 -2.027", "H -1.481 0.137 -3.478", "H 0.873 -0.263 -3.816", "H 0.453 3.072 -2.554", "H 3.480 1.367 -1.514", "H 2.782 2.889 0.221", "H 3.588 -0.330 1.689", "H 2.848 -2.399 -1.156", "H 1.662 -3.266 0.757", "H 1.040 1.547 3.379", "H 0.518 -0.799 3.580", "H -2.514 0.940 2.577", "H -2.611 2.622 -0.649", "H -0.929 3.701 0.702"], "the reactants' complex": ["O -1.409 2.170 0.663", "Ge -0.004 1.292 0.052", "O 1.375 2.493 -0.164", "Si -0.327 0.393 -2.160", "Si -1.856 -1.376 -1.993", "Si -1.029 -3.033 -0.549", "Si 1.043 -3.792 -1.352", "Si 2.574 -2.013 -1.410", "Si 1.752 -0.396 -2.902", "Si 2.843 -1.147 0.758", "Si 0.779 -0.402 1.588", "Si -0.707 -2.216 1.629", "O -0.825 3.308 2.922", "O -3.529 0.719 1.290", "O -2.807 3.408 -1.199", "O 1.864 3.349 2.472", "H -1.090 2.850 2.051", "H 1.643 2.837 0.719", "H -0.848 1.450 -3.075", "H -3.161 -0.866 -1.483", "H -2.099 -1.980 -3.333", "H -1.992 -4.173 -0.511", "H 0.883 -4.360 -2.720", "H 1.554 -4.876 -0.467", "H 3.891 -2.511 -1.907", "H 1.628 -1.012 -4.254", "H 2.710 0.740 -3.008", "H 3.819 -0.023 0.733", "H 3.408 -2.216 1.629", "H 0.944 0.167 2.957", "H -0.137 -3.314 2.461", "H -2.007 -1.821 2.234", "H -1.095 2.697 3.624", "H -2.708 1.242 1.036", "H -3.727 0.183 0.509", "H -2.274 3.363 -2.006", "H -2.250 2.943 -0.499", "H 0.904 3.318 2.723", "H 2.269 2.604 2.942"], "saddle 1": ["O -0.734 -0.857 -2.873", "Ge -0.414 0.352 -1.543", "O -0.967 1.873 -2.427", "Si 1.905 0.701 -1.007", "Si 1.935 2.952 -0.332", "Si 0.469 3.256 1.481", "Si 1.222 1.910 3.251", "Si 1.147 -0.348 2.609", "Si 2.604 -0.627 0.791", "Si -1.090 -0.884 2.136", "Si -1.881 0.414 0.355", "Si -1.762 2.665 1.024", "O 0.013 -2.466 -0.846", "O 1.911 -3.188 -2.515", "O -2.388 -3.389 -0.740", "O -3.393 -1.782 -2.765", "H -0.440 -1.705 -2.483", "H -0.407 2.073 -3.194", "H 2.751 0.487 -2.215", "H 3.303 3.343 0.112", "H 1.555 3.836 -1.467", "H 0.512 4.688 1.899", "H 2.616 2.284 3.617", "H 0.362 2.121 4.449", "H 1.618 -1.197 3.743", "H 2.729 -2.057 0.407", "H 3.953 -0.158 1.221", "H -1.267 -2.340 1.902", "H -1.889 -0.526 3.344", "H -3.271 0.045 -0.030", "H -2.336 3.558 -0.018", "H -2.546 2.865 2.276", "H 0.441 -2.699 -0.012", "H 1.187 -2.900 -1.865", "H 2.400 -2.378 -2.717", "H -2.731 -3.178 0.140", "H -1.422 -3.024 -0.748", "H -2.537 -1.335 -2.939", "H -3.155 -2.385 -2.020"], "intermediate 1": ["O 1.609 -0.123 -2.837", "Ge 0.815 0.089 -1.157", "O 2.213 -1.172 -0.440", "Si 1.515 1.968 0.170", "Si -0.377 3.270 0.637", "Si -2.010 1.950 1.690", "Si -1.094 1.146 3.697", "Si 0.761 -0.219 3.237", "Si 2.374 1.122 2.180", "Si 0.005 -2.037 1.955", "Si -0.860 -1.274 -0.085", "Si -2.697 0.092 0.426", "O -2.123 -0.622 -3.573", "O 1.652 -3.487 -1.751", "O 0.170 -2.209 -3.914", "O -0.630 1.043 -2.141", "H 2.464 -0.564 -2.713", "H 3.114 -0.835 -0.556", "H 2.547 2.786 -0.535", "H -0.919 3.890 -0.603", "H -0.029 4.384 1.568", "H -3.197 2.799 2.005", "H -0.682 2.290 4.561", "H -2.122 0.369 4.446", "H 1.317 -0.722 4.530", "H 2.707 2.236 3.116", "H 3.631 0.360 1.947", "H 1.084 -3.044 1.774", "H -1.075 -2.697 2.750", "H -1.313 -2.424 -0.918", "H -3.675 -0.663 1.266", "H -3.424 0.529 -0.796", "H -2.876 -0.866 -3.016", "H 1.069 -3.162 -2.466", "H 1.912 -2.662 -1.261", "H 0.734 -1.449 -3.631", "H -0.736 -1.844 -3.804", "H -0.264 1.719 -2.730", "H -1.592 0.035 -3.026"], "held point 1": ["O 1.032 1.803 1.146", "Ge 0.759 1.687 -0.633", "O -0.946 2.248 -0.957", "Si 1.404 -0.346 -1.737", "Si -0.451 -1.262 -2.851", "Si -1.650 -2.750 -1.500", "Si -0.104 -4.422 -0.937", "Si 1.370 -3.550 0.663", "Si 2.578 -1.755 -0.256", "Si 0.101 -2.812 2.495", "Si -0.934 -0.799 1.863", "Si -2.550 -1.706 0.406", "O 1.714 3.137 -1.127", "O -2.039 4.330 0.474", "O 1.765 5.455 0.459", "O 0.064 4.153 2.292", "H 0.535 1.035 1.544", "H -1.589 1.521 -0.916", "H 2.368 0.166 -2.755", "H -1.291 -0.138 -3.352", "H 0.092 -1.980 -4.039", "H -2.721 -3.340 -2.361", "H 0.613 -4.895 -2.157", "H -0.804 -5.603 -0.354", "H 2.384 -4.590 1.019", "H 3.171 -0.906 0.814", "H 3.711 -2.289 -1.067", "H -0.733 -3.983 2.923", "H 1.071 -2.610 3.618", "H -1.861 -0.619 3.056", "H -3.457 -0.643 -0.138", "H -3.488 -2.728 0.978", "H 1.826 3.208 -2.088", "H -2.903 4.024 0.791", "H -1.683 3.579 -0.060", "H 1.187 5.121 1.181", "H 1.795 4.695 -0.160", "H -0.753 4.272 1.756", "H 0.420 3.294 1.966"], "intermediate 2": ["O 3.830 -0.509 -0.011", "Ge 2.403 -0.246 1.053", "O 3.208 -0.293 2.653", "Si 0.631 -1.842 0.793", "Si -1.312 -1.066 1.867", "Si -2.807 0.045 0.446", "Si -3.293 -1.488 -1.261", "Si -1.414 -1.639 -2.654", "Si 0.371 -2.563 -1.436", "Si -0.949 0.508 -3.482", "Si -0.076 1.865 -1.772", "Si -2.012 2.071 -0.444", "O 2.940 0.323 -2.490", "O 0.464 2.464 2.959", "O 1.458 0.521 4.619", "O 1.916 1.495 0.868", "H 3.590 -0.284 -0.943", "H 2.595 -0.047 3.391", "H 1.159 -3.004 1.567", "H -1.995 -2.278 2.406", "H -0.915 -0.230 3.030", "H -4.043 0.277 1.256", "H -3.660 -2.814 -0.684", "H -4.459 -1.019 -2.064", "H -1.694 -2.612 -3.754", "H 1.663 -2.379 -2.153", "H 0.143 -4.034 -1.329", "H -2.208 0.945 -4.169", "H 0.042 0.324 -4.589", "H -0.163 3.212 -2.470", "H -1.764 2.948 0.745", "H -3.219 2.673 -1.102", "H 2.108 0.753 -2.177", "H -0.474 2.374 2.733", "H 0.950 2.141 2.158", "H 1.921 0.961 5.348", "H 1.035 1.253 4.102", "H 1.396 1.614 0.025", "H 2.635 -0.418 -3.036"], "saddle 2": ["O 1.415 1.556 -3.082", "Ge 1.370 0.282 -1.793", "O 2.647 -0.942 -2.248", "Si 1.818 1.367 0.295", "Si -0.117 2.511 0.996", "Si -1.453 1.384 2.565", "Si -0.060 0.498 4.231", "Si 1.287 -1.174 3.286", "Si 2.794 -0.120 1.831", "Si -0.039 -2.804 2.236", "Si -1.396 -1.921 0.527", "Si -2.744 -0.343 1.636", "O -0.437 -1.599 -4.455", "O -2.205 1.030 -2.472", "O -0.728 1.163 -4.876", "O -0.133 -0.626 -1.977", "H 0.707 1.421 -3.758", "H 3.545 -0.598 -2.119", "H 2.845 2.387 -0.067", "H -0.909 2.869 -0.215", "H 0.344 3.787 1.613", "H -2.338 2.423 3.175", "H 0.789 1.565 4.833", "H -0.894 -0.079 5.324", "H 2.112 -1.804 4.362", "H 3.744 0.685 2.652", "H 3.601 -1.115 1.072", "H 0.891 -3.846 1.706", "H -0.809 -3.470 3.332", "H -2.349 -3.056 0.231", "H -3.564 -0.890 2.760", "H -3.716 0.289 0.694", "H 0.408 -1.986 -4.727", "H -1.455 0.422 -2.223", "H -2.097 1.801 -1.894", "H -1.360 1.271 -4.130", "H -0.615 0.187 -4.922", "H -0.597 -1.205 -0.892", "H -0.297 -1.318 -3.506"], "the products' complex": ["O -0.419 -3.568 -1.874", "Ge -0.098 -1.798 -1.589", "O 0.264 -1.392 -3.334", "Si -2.115 -0.740 -0.814", "Si -2.073 -0.574 1.527", "Si -0.875 1.255 2.387", "Si -1.529 3.216 1.277", "Si -1.077 2.997 -1.015", "Si -2.480 1.325 -1.869", "Si 1.180 2.441 -1.413", "Si 2.402 2.384 0.587", "Si 1.470 1.049 2.282", "O 1.362 -3.151 1.468", "O 1.306 -1.577 -0.587", "O -0.827 -4.572 0.721", "O 3.636 -0.819 -1.485", "H 1.234 -2.595 2.251", "H 0.470 -0.450 -3.440", "H -3.228 -1.659 -1.192", "H -3.482 -0.416 1.992", "H -1.555 -1.845 2.104", "H -1.253 1.367 3.828", "H -2.985 3.460 1.474", "H -0.789 4.380 1.839", "H -1.386 4.285 -1.703", "H -3.901 1.720 -1.655", "H -2.268 1.168 -3.335", "H 1.250 1.136 -2.117", "H 1.776 3.468 -2.313", "H 3.818 1.994 0.340", "H 2.018 1.540 3.580", "H 1.879 -0.371 2.138", "H -0.611 -4.006 -1.013", "H -0.056 -4.060 1.082", "H 2.406 3.781 1.110", "H 4.064 -1.616 -1.829", "H -1.608 -4.125 1.081", "H 1.352 -2.504 0.679", "H 2.726 -1.130 -1.169"]}, "run_times": ["search by a learned potential (OrbMol-v2) plus a model of solvation (39 atoms): 1,044 s on 32 vCPUs (AMD EPYC).", "convergence of saddles, with the descents to their ends, by B3LYP-D4 in C-PCM water, in PySCF, 4 runs (39 atoms): 2,874 to 4,454 s each on 32 vCPUs (AMD EPYC, Intel Xeon).", "relaxation of the lowest candidates by B3LYP-D4 in C-PCM water, in PySCF, 4 runs (39 atoms): 1,522 to 2,048 s each on 32 vCPUs (AMD EPYC).", "vibrations by B3LYP-D4 in C-PCM water, in PySCF, 17 runs (28 to 39 atoms): 876 to 2,314 s each on 32 vCPUs (AMD EPYC, Intel Xeon).", "def2-TZVPD single points in PySCF, in four functionals in SMD water, and in ωB97M-V also in C-PCM and a vacuum, 9 runs (39 atoms): 1,121 to 2,159 s each on 16 vCPUs (AMD EPYC, Intel Xeon).", "search by a learned potential (OrbMol-v2) plus a model of solvation, 3 runs (11 to 31 atoms): 298 to 820 s each on 16 vCPUs (AMD EPYC).", "relaxation of the lowest candidates by B3LYP-D4 in C-PCM water, in PySCF, 2 runs (28 to 31 atoms): 599 to 1,151 s each on 16 vCPUs (AMD EPYC, Intel Xeon).", "relaxation of the lowest candidates by B3LYP-D4 in C-PCM water, in PySCF, 2 runs (3 to 11 atoms): 17 to 108 s each on 4 vCPUs (AMD EPYC).", "vibrations by B3LYP-D4 in C-PCM water, in PySCF, 2 runs (3 to 11 atoms): 7 to 101 s each on 4 vCPUs (AMD EPYC).", "search by a learned potential (OrbMol-v2) plus a model of solvation (3 atoms): 10 s on 4 vCPUs (AMD EPYC).", "def2-TZVPD single points in PySCF, in four functionals in SMD water, and in ωB97M-V also in C-PCM and a vacuum, 2 runs (28 to 31 atoms): 916 to 1,024 s each on 8 vCPUs (AMD EPYC).", "def2-TZVPD single points in PySCF, in four functionals in SMD water, and in ωB97M-V also in C-PCM and a vacuum, 2 runs (3 to 11 atoms): 18 to 74 s each on 4 vCPUs (AMD EPYC)."]}